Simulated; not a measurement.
{"material": "P6₃/mmc Zr₂InN(0001) on Fm-3m PrH₂(111)", "family": "joints between two conductors", "design": {"substrate": "PrH2", "film": "Zr2InN", "fit": 1}, "method": "One abrupt interface between two stoichiometric slabs in vacuum, at 0 K, with the film strained to the substrate. Indices are on the axes of each space group's standard setting. Each crystal was relaxed beforehand in r²SCAN+rVV10 in VASP. The learned potential PET-MAD ranked its faces and endings, and with D3 chose the arrangement, and but for magnetic metals and some other magnets set the film's thinning and inner displacements and each slab's far face, which DFT holds as they are. r²SCAN+rVV10 in our DFT code (PAW, 480 eV, dipole correction) relaxed up to 6 Å on each side of the interface, and the same atoms of each slab alone, for up to three pairs of endings. The values are those of the pair with the highest work of separation less the cost of its two cuts, which is the potential's less what the bare slabs gain in DFT.", "check_against_measurements": {"summary": "The works were compared with published values for 30 pairs. The 6 pairs of solid elements, whose values rest on estimated surface energies, were 0.27 J/m² off (root mean square), but the 24 of a metal on a carbide, nitride or boride, mostly measured as liquid drops and then raised by 28% (the median by which the solid metals' calculated surface energies exceed their liquids' measured surface tensions), were 1.3 J/m² too high on average, and their differences hardly beat predicting none (1.15 against 1.26 J/m²). The work functions of 41 faces, nearly all of elements, were 0.31 eV off, and 0.11 eV too low on average. Works between other compounds, and the distance, are unchecked. About a fifth of the library was added after this comparison: most of its magnets, ordered alloys and semimetals, every crystal of over 24 atoms, and those with Pr, Nd or a noble gas.", "properties": {"work of separation": {"bar": "missed, with an error in a change of 1.18 J/m², against a bar of 0.45 and 1.44 for predicting no change", "least_change_taken_as_resolved": "1.45 J/m²"}, "contact potential": {"bar": "missed, with an error in a change of 0.41 eV, against a bar of 0.30 and 0.82 for predicting no change", "least_change_taken_as_resolved": "0.45 eV"}}}, "warnings": ["The 4f electrons of Pr are held in the core, as for a trivalent atom, by pslibrary's PAW files with an added f projector that was set by agreement with VASP.", "Nothing tests how far the two crystals would react in time, or whether this interface could be grown. Other faces, endings or oxygen contents can give very different values."], "caution": "Some of these results are doubtful; see the notes after them.", "substrate": {"formula": "PrH2", "space_group": "Fm-3m", "lattice_lengths_A": [5.542, 5.542, 5.542], "face": "(111)", "cells_in_the_ending": 1, "outer_planes_before_relaxing": "H, Pr at 0.8 Å, H at 1.6 Å", "on_the_relaxed_bare_face": "each element's outermost atom lies at a depth of 0.0 Å for H and 0.9 Å for Pr", "bare_work_function_eV": 2.87}, "film": {"formula": "Zr2InN", "space_group": "P6_3/mmc", "lattice_lengths_A": [3.285, 3.285, 14.876], "face": "(0001)", "cells_in_the_ending": 1, "outer_planes_before_relaxing": "Zr, N at 1.3 Å, Zr at 2.5 Å", "on_the_relaxed_bare_face": "each element's outermost atom lies at a depth of 0.0 Å for Zr, 1.2 Å for N and 4.8 Å for In", "note": "The lattice lengths are the unstrained crystal's, and the bare levels the strained film's.", "bare_work_function_eV": 4.65}, "fit": "4 cells of Zr₂InN(0001) on 3 of PrH₂(111), with [2-1-10] along [1-21], in 39.9 Å² and 68 atoms; the film is strained by +3.3% and +3.3% in the plane and −2.5% along its normal", "values": {"work_of_separation_J_per_m2": 2.16, "shortest_distance_across_A": 2.12, "contact_potential_eV": 1.78}, "standard_errors": {}, "definitions": {"work_of_separation_J_per_m2": "The energy to part the interface into two relaxed slabs, with the film still strained.", "shortest_distance_across_A": "The shortest distance between an atom of the substrate and one of the film.", "contact_potential_eV": "The film's work function less the substrate's, on the bare faces that join."}, "search": ["the learned potential PET-MAD, with D3's dispersion, relaxed 32 placings of 2 pairs of endings, and has a work of separation of 2.00 J/m² for this one", "PrH₂ ends, before relaxing and in one cell of its face, in H, Pr at 0.8 Å, H at 1.6 Å", "Zr₂InN ends, before relaxing and in one cell of its face, in Zr, N at 1.3 Å, Zr at 2.5 Å", "the potential has no spin, and was given La in place of Pr"], "other_endings": ["in the same DFT with Zr₂InN ending in In, Zr at 2.5 Å, which ranks 0.38 J/m² behind: contact potential +1.20 eV and work of separation 1.79 J/m², with a bare work function of 4.07 eV for Zr₂InN and In–Pr nearest across (its joined cell's furthest atom, of H, moved 1.55 Å; less sure, for a rearranged joined cell)"], "bonding": "shortest distance across 2.12 Å (Zr–H, the film's atom first); contacts within 1.17 times their covalent radii and 0.7 Å of both atoms' shortest: Zr–H 12.5 per nm² at 2.12–2.25 Å", "structure": {"cell_A": [[0.0, 6.787, 0.0], [-5.878, -3.393, 0.0], [0.0, 0.0, 40.32]], "symbols": "H Pr H H Pr H H Pr H H Pr H H Pr H H Pr H H Pr H H Pr H H Pr H H Pr H H Pr H H Pr H In Zr N Zr In Zr N Zr In Zr N Zr In Zr N Zr In Zr N Zr In Zr N Zr In Zr N Zr In Zr N Zr", "substrate_atoms": 36, "positions_from_the_learned_potential_A": [[-3.92, 2.26, 7.25], [-0.0, 6.78, 8.19], [-1.97, 1.13, 8.96], [-0.0, 0.0, 10.53], [-1.96, 1.13, 11.41], [-3.92, 2.26, 12.27], [-1.96, 1.14, 13.86], [-3.92, 2.26, 14.72], [-0.0, 0.0, 15.55], [-3.94, 2.32, 17.14], [-3.88, 0.03, 17.97], [-2.01, 1.27, 19.0], [-0.0, 2.26, 7.25], [-1.96, 3.39, 8.19], [-3.93, -2.27, 8.96], [-1.96, 3.39, 10.53], [-3.92, 4.52, 11.41], [-5.88, -1.13, 12.27], [-3.91, 4.52, 13.86], [-5.87, -1.14, 14.7], [-1.95, 3.39, 15.5], [-5.86, -1.17, 17.11], [-0.12, -0.06, 18.04], [-3.17, 3.72, 20.07], [-1.96, -1.13, 7.25], [-3.92, -0.0, 8.19], [-0.01, 4.52, 8.96], [-3.92, 0.0, 10.53], [-5.88, 1.13, 11.41], [-1.96, 5.66, 12.27], [-5.87, 1.13, 13.86], [-1.95, 5.66, 14.7], [-3.92, -0.0, 15.49], [-1.98, -1.13, 17.08], [-1.9, 3.44, 17.97], [-5.79, 1.03, 19.02], [-3.23, 3.73, 33.07], [-2.26, 2.04, 30.62], [-4.22, 2.04, 29.44], [-3.24, 3.74, 28.23], [-2.26, 2.04, 25.81], [-3.23, 3.72, 23.43], [-4.2, 2.03, 22.21], [-2.25, 1.96, 20.96], [-3.23, 0.34, 33.07], [-2.26, 5.43, 30.62], [-4.22, -1.35, 29.44], [-3.24, 0.35, 28.23], [-2.26, 5.43, 25.81], [-3.24, 0.34, 23.4], [-4.22, -1.32, 22.24], [-2.27, 5.41, 21.06], [-0.29, 5.43, 33.07], [-5.2, 0.34, 30.62], [-1.28, 3.74, 29.44], [-0.3, 5.44, 28.23], [-5.2, 0.34, 25.81], [-0.29, 5.44, 23.4], [-1.3, 3.71, 22.24], [-5.27, 0.39, 20.96], [-0.29, 2.04, 33.07], [-5.2, 3.74, 30.62], [-1.28, 0.35, 29.44], [-0.3, 2.04, 28.23], [-5.2, 3.74, 25.81], [-0.3, 2.04, 23.4], [-1.26, 0.34, 22.22], [-5.11, 3.78, 21.07]], "relaxed_positions_A": [[-3.92, 2.26, 7.25], [-0.0, 6.78, 8.19], [-1.97, 1.13, 8.96], [-0.0, 0.0, 10.53], [-1.96, 1.13, 11.41], [-3.92, 2.26, 12.27], [-1.96, 1.15, 13.8], [-3.91, 2.29, 14.64], [0.01, 0.01, 15.46], [-3.94, 2.36, 17.08], [-3.84, 0.08, 17.76], [-2.05, 1.32, 18.75], [-0.0, 2.26, 7.25], [-1.96, 3.39, 8.19], [-3.93, -2.27, 8.96], [-1.96, 3.39, 10.53], [-3.92, 4.52, 11.41], [-5.88, -1.13, 12.27], [-3.9, 4.54, 13.81], [-5.87, -1.13, 14.64], [-1.93, 3.42, 15.42], [-5.82, -1.16, 17.04], [-0.12, -0.02, 17.86], [-3.26, 3.62, 19.9], [-1.96, -1.13, 7.25], [-3.92, -0.0, 8.19], [-0.01, 4.52, 8.96], [-3.92, 0.0, 10.53], [-5.88, 1.13, 11.41], [-1.96, 5.66, 12.27], [-5.86, 1.13, 13.8], [-1.93, 5.67, 14.61], [-3.9, 0.02, 15.38], [-1.94, -1.13, 17.0], [-1.86, 3.43, 17.82], [-5.73, 0.94, 18.78], [-3.33, 3.63, 32.93], [-2.36, 1.94, 30.48], [-4.32, 1.94, 29.3], [-3.34, 3.63, 28.09], [-2.36, 1.93, 25.67], [-3.33, 3.61, 23.27], [-4.31, 1.9, 22.06], [-2.37, 1.86, 20.78], [-3.33, 0.24, 32.93], [-2.36, 5.33, 30.48], [-4.32, -1.46, 29.3], [-3.34, 0.24, 28.09], [-2.36, 5.33, 25.67], [-3.34, 0.23, 23.22], [-4.33, -1.41, 22.06], [-2.38, 5.31, 20.88], [-0.39, 5.33, 32.93], [-5.3, 0.24, 30.48], [-1.38, 3.63, 29.3], [-0.4, 5.33, 28.09], [-5.3, 0.24, 25.67], [-0.4, 5.33, 23.24], [-1.39, 3.6, 22.06], [-5.36, 0.28, 20.77], [-0.39, 1.93, 32.93], [-5.3, 3.63, 30.48], [-1.38, 0.24, 29.3], [-0.4, 1.94, 28.09], [-5.3, 3.63, 25.67], [-0.41, 1.94, 23.23], [-1.37, 0.24, 22.07], [-5.24, 3.64, 20.96]], "largest_force_eV_per_A": 0.019}, "notes_on_the_results": {"warnings": ["The joined cell has rearranged, moving an atom of H in PrH₂ by 1.7 Å, and another search could end elsewhere.", "The crystals have begun to react or mix, and the values include that. These atoms have lost at least half of their shortest bonds to their own crystal, and are bonded to the other: 1 H of PrH₂ (from Pr to Zr)."]}, "run_times": ["structure search with the learned potential PET-MAD and D3 (68 atoms): 145 s on 16 vCPUs (AMD EPYC).", "r²SCAN+rVV10 relaxation of a slab in our DFT code, 5 runs (32 to 68 atoms): 40 to 286 s each on 16 vCPUs (AMD EPYC, Intel Xeon).", "r²SCAN+rVV10 single point of a slab in our DFT code, 5 runs (32 to 68 atoms): 28 to 222 s each on 16 vCPUs (AMD EPYC, Intel Xeon)."]}